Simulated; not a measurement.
{"formula": "MnFeCo14", "space_group": "Cmmm", "property": "relaxed structure and formation energy", "method": {"name": "r²SCAN", "program": "dft", "known_error": "On magnetic metals in our tests, it missed measured formation enthalpies by 0.08 eV per atom and volumes by 2% on average. Its competing phases and elements may have used any of our builds. Put on one zero, their energies agreed within 0.13 meV per atom in nine of ten, but about one magnetic run in fifty ended in another state."}, "notes": ["A learned potential took the relaxation's first steps, and DFT finished it. No distortion of lower symmetry was looked for, except any that an order of spins or orbitals brings, so the crystal may be unstable against one.", "The hull is built from a list of measured and predicted phases of these elements, in the same method. Most of those were relaxed by a learned potential and then loosely by DFT, which in a few left the potential's cell as it was.", "In our tests the cohesive energies of 22 transition metals missed by 0.4 eV per atom on average, and a compound carries its elements' errors in proportion.", "The states at the Fermi level are averaged over about 0.1 eV.", "A label such as Co1 counts that element's sites, in the structure's order.", "The formation energy is relative to antiferromagnetic δ-Mn (lower in r²SCAN than its usual form), ferromagnetic bcc Fe and ferromagnetic fcc Co (lower in r²SCAN than its usual form).", "Our list of phases has no other structure of this formula, so none was compared.", "r²SCAN puts the magnetic metals Cr, Fe and Co too low in energy beside many of their compounds, so one that has been made can seem unstable, most of all where that element is among its competing phases. In our tests, the formation energies of CoSb, Co₂P, Zr₂Co, HfCo₂, FeGe, FeSi and Cr₃Si lay about 0.1 to 0.2 eV per atom above measured ones, but those of Pt's alloys with Cr or Fe (CrPt₃, FePt, FePt₃ and Fe₃Pt) lay about as far below.", "r²SCAN can give a metal moments that are too large, or that the real one lacks, and can choose the wrong order."], "caution": "Some of these results are doubtful; see the notes after them.", "values": {"formation_energy_eV_per_atom": -0.056, "energy_above_hull_meV_per_atom": 2, "cohesive_energy_eV_per_atom": 4.69, "band_gap_eV": 0.0, "states_at_fermi_level_per_eV_per_atom": 0.83, "unenhanced_sommerfeld_coefficient_mJ_per_K2_per_mol_of_atoms": 1.95, "density_g_per_cm3": 8.7, "volume_Å3_per_atom": 11.16, "magnetic_order": "ferromagnetic", "kind_of_order_is_decided_in_this_method": true, "net_moment_μB_per_formula_unit": 33.05, "dimensions_of_bonding": 3, "is_polar": false, "nearest_neighbours_Å": {"Co–Co": 2.41, "Fe–Co": 2.44, "Mn–Co": 2.44}, "neighbours": {"Mn": "12 Co (4 at 2.44, 4 at 2.47 and 4 at 2.81 Å) and 2 Fe at 2.82 Å", "Fe": "12 Co (4 at 2.44, 4 at 2.45 and 4 at 2.83 Å) and 2 Mn at 2.82 Å", "Co1, Co2 and Co4": "14 Co (8 at 2.41 to 2.44 and 6 at 2.80 to 2.82 Å)", "Co3": "2 Mn at 2.44 Å, 2 Fe at 2.44 Å and 10 Co (4 at 2.45, 2 at 2.82 and 4 at 2.83 Å)", "Co5": "12 Co (8 at 2.43 to 2.45 and 4 at 2.80 to 2.82 Å), 1 Mn at 2.81 Å and 1 Fe at 2.83 Å", "Co6": "12 Co (6 at 2.41 to 2.44 and 6 at 2.78 to 2.85 Å), 1 Fe at 2.45 Å and 1 Mn at 2.47 Å"}, "lowest_mixture_of_other_formulas": [{"formula": "Co", "share_of_atoms": 0.688}, {"formula": "MnFeCo3", "space_group": "P2/m", "share_of_atoms": 0.312, "formation_energy_eV_per_atom": -0.186, "structure_is_from": "our own calculations"}], "energy_above_that_mixture_meV_per_atom": 2}, "structure": {"cell": {"a": 5.633, "b": 7.957, "c": 7.968}, "sites": [["Mn", "2a", 0, 0, 0], ["Fe", "2b", 0.5, 0, 0], ["Co", "2c", 0.5, 0, 0.5], ["Co", "2d", 0, 0, 0.5], ["Co", "4e", 0.25, 0.25, 0], ["Co", "4f", 0.25, 0.25, 0.5], ["Co", "8n", 0, 0.2489, 0.251], ["Co", "8o", 0.2532, 0, 0.2528]], "relaxed_in": "r²SCAN", "before_relaxation": {"source": "a calculated one from the Alexandria database", "space_group": "Amm2", "cell": {"a": 8.159, "b": 5.029, "c": 8.627}, "sites": [["Mn", "2a", 0, 0, 0], ["Fe", "2a", 0, 0, 0.5004], ["Co", "2b", 0.5, 0, 0.1622], ["Co", "2b", 0.5, 0, 0.6618], ["Co", "4c", 0.248, 0, 0.3268], ["Co", "4c", 0.2532, 0, 0.8259], ["Co", "4d", 0, 0.249, 0.7496], ["Co", "4e", 0.5, 0.2499, 0.4121], ["Co", "8f", 0.2567, 0.2487, 0.5799]]}}, "notes_on_the_results": {"notes": ["The crystal's relaxation moved far from the starting structure.", "The crystal's relaxation began in space group Amm2 with 16 atoms in the primitive cell, and ended within 0.03 Å of the higher symmetry of space group Cmmm."]}, "run_times": {"relaxation_and_ground_state": ["The learned potential PET-OMat, first guess at the structure, which DFT may not use (16 atoms): 13 s on 4 vCPUs (AMD EPYC).", "r²SCAN single point, 5 runs (16 atoms, spin-polarised): from 30 s (256 k-points, light settings) to 60 s (48 k-points) on 4 vCPUs, summing to 4.0 min.", "r²SCAN single point, 41 runs (spin-polarised): from 10 s (16 atoms, 256 k-points, light settings) to 58 s (32 atoms, 128 k-points, light settings) on 16 vCPUs, summing to 15 min.", "r²SCAN relaxation, 6 runs (16 atoms, spin-polarised): from 41 s (240 k-points, 4 steps) to 2.1 min (256 k-points, 12 steps) on 16 vCPUs (AMD EPYC), summing to 7.5 min.", "r²SCAN relaxation (16 atoms, 240 k-points, spin-polarised, 4 steps): 3.0 min on 4 vCPUs (AMD EPYC 9R45).", "r²SCAN relaxation (16 atoms, 1,152 k-points, spin-polarised, 4 steps): 10 s on one H100 GPU.", "r²SCAN single point, with its SCF unconverged, 5 runs (16 atoms, 256 k-points, spin-polarised, light settings): 5.9 to 19 min each on 4 vCPUs, summing to 53 min.", "r²SCAN single point, 19 runs (16 atoms, 256 k-points, spin-polarised, light settings): 46 s to 7.8 min each on 16 vCPUs (AMD EPYC), summing to 71 min.", "r²SCAN single point, 2 runs (16 atoms, 256 k-points, spin-polarised, light settings): 59 s to 2.2 min each on one H100 GPU.", "r²SCAN relaxation (16 atoms, 240 k-points, spin-polarised, 6 steps): 5.3 min on 16 vCPUs (AMD EPYC).", "r²SCAN single point with band energies (16 atoms, 1,152 k-points, bands at 200 k-points, spin-polarised): 89 s on 16 vCPUs (AMD EPYC).", "Together these used 31 vCPU-hours and 3.3 min of an H100."]}}